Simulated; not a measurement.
{"formula": "Pb4TiO6", "space_group": "Cc", "property": "electric field gradients and quadrupole couplings", "method": {"name": "r²SCAN", "program": "dft", "known_error": "In our tests on 74 crystals, 83 quadrupole couplings of various elements lay typically 10% from the measured ones, and within 25% four times in five, though small ones can be far off."}, "notes": ["The gradients are for atoms at rest. Vzz is the tensor's principal value of largest size. A coupling is the size of eQVzz/h, for the isotope's tabulated quadrupole moment Q (Stone, IAEA, INDC(NDS)-0833, 2021). A site's number counts its element's sites in the structure's order.", "Spin–orbit coupling is left out, which can move the gradients at and beside Pb. In our tests it moved some heavy elements' by next to nothing, and Bi's in Bi₂Se₃ by over half.", "We haven't compared a gradient at Pb1, Pb2, Pb3 and Pb4 with measurement, so the known error doesn't cover it.", "The remaining notes are on the crystal's structure and ground state.", "The gap in r²SCAN is typically 20 to 30% too narrow, by our tests.", "With spin–orbit coupling a gap in r²SCAN is usually too narrow, so it needn't be nearer the real one than the gap without."], "caution": "Some of these results are doubtful; see the notes after them.", "structure": {"cell": {"a": 10.352, "b": 6.682, "c": 12.624, "beta": 106.59}, "sites": [["Pb", "4a", 0, 0.1479, 0], ["Pb", "4a", 0.0874, 0.3213, 0.3083], ["Pb", "4a", 0.2332, 0.2401, 0.6434], ["Pb", "4a", 0.3548, 0.1633, 0.9696], ["Ti", "4a", 0.3621, 0.2651, 0.2277], ["O", "4a", 0.0042, 0.3694, 0.8143], ["O", "4a", 0.073, 0.2791, 0.4838], ["O", "4a", 0.2187, 0.1066, 0.1679], ["O", "4a", 0.3084, 0.4192, 0.329], ["O", "4a", 0.3952, 0.4001, 0.1093], ["O", "4a", 0.3936, 0.1208, 0.5697]], "relaxed_in": "r²SCAN", "starting_structure": "a calculated one from the Alexandria database"}, "values": {"sites": {"Pb1": {"Vzz_1e21_V_per_m2": -43.4, "asymmetry": 0.32}, "Pb2": {"Vzz_1e21_V_per_m2": -18.8, "asymmetry": 0.6}, "Pb3": {"Vzz_1e21_V_per_m2": 31.8, "asymmetry": 0.66}, "Pb4": {"Vzz_1e21_V_per_m2": -29.0, "asymmetry": 0.89}, "Ti": {"Vzz_1e21_V_per_m2": 3.74, "asymmetry": 0.88, "Vzz_axis": "at 52° to its shortest bond (to O)", "isotope": "49Ti", "quadrupole_coupling_size_MHz": 22.4, "highest_NQR_line_MHz": 4.4}, "O1": {"Vzz_1e21_V_per_m2": 2.8, "asymmetry": 0.15, "isotope": "17O", "quadrupole_coupling_size_MHz": 1.73, "highest_NQR_line_MHz": 0.517}, "O2": {"Vzz_1e21_V_per_m2": -5.76, "asymmetry": 0.64, "isotope": "17O", "quadrupole_coupling_size_MHz": 3.56, "highest_NQR_line_MHz": 1.0}, "O3": {"Vzz_1e21_V_per_m2": 1.67, "asymmetry": 0.89, "isotope": "17O", "quadrupole_coupling_size_MHz": 1.03, "highest_NQR_line_MHz": 0.278}, "O4": {"Vzz_1e21_V_per_m2": 3.37, "asymmetry": 0.85, "isotope": "17O", "quadrupole_coupling_size_MHz": 2.08, "highest_NQR_line_MHz": 0.565}, "O5": {"Vzz_1e21_V_per_m2": -3.33, "asymmetry": 0.98, "isotope": "17O", "quadrupole_coupling_size_MHz": 2.06, "highest_NQR_line_MHz": 0.547}, "O6": {"Vzz_1e21_V_per_m2": -4.68, "asymmetry": 0.4, "isotope": "17O", "quadrupole_coupling_size_MHz": 2.9, "highest_NQR_line_MHz": 0.843}}}, "ground_state": {"method": "r²SCAN", "program": "dft", "energy_above_hull_meV_per_atom": 101, "magnetic_order": "none"}, "notes_on_the_results": {"notes": ["Where the asymmetry is near 1, Vzz's sign and axis say little."]}, "run_times": {"this_property": ["r²SCAN single point with electric field gradients (22 atoms, 100 k-points): 21 s on 16 vCPUs (AMD EPYC)."]}}